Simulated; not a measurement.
{"formula": "Cd2OTe", "space_group": "I-42d", "property": "spin–orbit splittings at the band edges", "method": {"name": "r²SCAN with spin–orbit coupling", "program": "dft", "known_error": "In our tests on 11 semiconductors with no atom heavier than tellurium, r²SCAN's split-off energies were typically 5% under the measured ones (in Carrier and Wei, arXiv:cond-mat/0403409), while its gaps are usually too narrow, and its spin splittings have had only one test against measurement (Sakano et al., arXiv:1205.3005)."}, "notes": ["The bands, and so the gap, were made self-consistent with spin–orbit coupling, with no atom moved.", "The remaining notes are on the crystal's structure and ground state.", "The gap of an oxide of Zn, Cd, In or tetravalent Sn in r²SCAN is often half the real one."], "structure": {"cell": {"a": 5.796, "c": 11.328}, "sites": [["Cd", "8d", 0.1557, 0.25, 0.125], ["O", "4a", 0, 0, 0], ["Te", "4b", 0, 0, 0.5]], "relaxed_in": "r²SCAN", "starting_structure": "a calculated one from the Alexandria database"}, "values": {"r²SCAN_gap_without_the_coupling_eV": 0.07, "r²SCAN_gap_with_the_coupling_eV": 0.0}, "ground_state": {"method": "r²SCAN", "program": "dft", "energy_above_hull_meV_per_atom": 125, "magnetic_order": "none"}, "notes_on_the_results": {"notes": ["With the coupling any gap is under 0.05 eV in this functional, so there are no band edges to tell of.", "HSE06 with the coupling keeps a gap, of 0.39 eV."]}, "run_times": {"this_property": ["r²SCAN+SOC single point with band energies (8 atoms, 147 k-points, with a search for the band edges over many further k-points): 34 s on 16 vCPUs (AMD EPYC)."]}}